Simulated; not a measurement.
{"formula": "NdGdZn2As2O2", "space_group": "P4mm", "property": "relaxed structure and formation energy", "method": {"name": "r²SCAN", "program": "our DFT code", "known_error": "On compounds of trivalent lanthanides with 4f in the core in our tests, it missed measured volumes by 1.5% and five formation enthalpies by 0.1 eV per atom on average. Its competing phases and elements may have used any of our builds. Put on one zero, their energies agreed within 0.13 meV per atom in nine of ten, but about one magnetic run in fifty ended in another state."}, "notes": ["A learned potential took the relaxation's first steps, and DFT finished it. No distortion of lower symmetry was looked for, except any that an order of spins or orbitals brings, so the crystal may be unstable against one.", "The hull is built from a list of measured and predicted phases of these elements, in the same method. Most of those were relaxed by a learned potential and then loosely by DFT, which in a few left the potential's cell as it was.", "A label such as As1 counts that element's sites, in the structure's order.", "Our list of phases has no other structure of this formula, so none was compared.", "Nd is calculated as trivalent, with its 4f electrons held in the core, so their moment and levels are left out. Its PAW file is pslibrary's, regenerated with an added f projector that was set by agreement with VASP.", "Holding 4f in the core leaves false steps in formation energy from one lanthanide to the next. In our tests against measurement, and relative to La₂O₃, the sesquioxides in plain r²SCAN are bound too weakly by 0.4 eV for each Pr, 0.25 for Nd and 0.1 for Sm, and too strongly by up to 0.1 for Tb to Er and 0.2 for Tm. Gd's and Lu's, with 4f in the valence, are 0.15 and 0.2 too weak on that scale. The steps are smaller in alloys. The energy above the hull mostly cancels these steps. A frozen 4f shell overstates the lanthanides' contraction. In our r²SCAN tests against measured cells, insulators' volumes were typically 2% too large with Pr or Nd and 1 to 2% too small with Dy to Tm, against 0.5% too large with Y, La or Lu.", "Its gap is called direct or indirect in the zone of the magnetic cell, which is twice as large as the crystal's primitive cell and folds its bands.", "The gap in r²SCAN is typically 20 to 30% too narrow, by our tests.", "r²SCAN can choose the wrong magnetic order, or give one to a crystal that really has none."], "structure": {"cell": {"a": 4.003, "c": 8.984}, "sites": [["Nd", "1a", 0, 0, 0], ["Gd", "1b", 0.5, 0.5, 0.2568], ["Zn", "2c", 0.5, 0, 0.6297], ["As", "1a", 0, 0, 0.4555], ["As", "1b", 0.5, 0.5, 0.8061], ["O", "2c", 0.5, 0, 0.1355]], "relaxed_in": "r²SCAN", "before_relaxation": {"source": "a calculated one from the Open Quantum Materials Database", "space_group": "P4mm", "cell": {"a": 4.01, "c": 8.97}, "sites": [["Nd", "1a", 0, 0, 0], ["Gd", "1b", 0.5, 0.5, 0.2564], ["Zn", "2c", 0.5, 0, 0.6305], ["As", "1a", 0, 0, 0.4524], ["As", "1b", 0.5, 0.5, 0.8105], ["O", "2c", 0.5, 0, 0.1358]]}}, "values": {"formation_energy_eV_per_atom": -1.998, "energy_above_hull_meV_per_atom": 1, "band_gap_eV": 1.3, "gap_is_direct": true, "least_direct_gap_eV": 1.3, "density_g_per_cm3": 7.08, "volume_Å3_per_atom": 18.0, "magnetic_order_without_the_4f_moments_of_Nd": "antiferromagnetic", "kind_of_order_is_decided_in_this_method": true, "net_moment_without_the_4f_moments_of_Nd_μB_per_formula_unit": 0.0, "dimensions_of_bonding": 3, "is_polar": true, "nearest_neighbours_Å": {"Gd–O": 2.28, "Nd–O": 2.34, "Zn–As": 2.54}, "neighbours": {"Nd": "4 O at 2.34 Å and 4 As at 3.32 Å [NdO₄As₄ square antiprism; 1 more As at 4.09 Å]", "Gd": "4 O at 2.28 Å and 4 As at 3.35 Å [1 more As at 4.05 Å]", "Zn": "4 As (2 at 2.54 and 2 at 2.55 Å) and 4 Zn at 2.83 Å [ZnAs₄ tetrahedron, angles 103 to 112°]", "As1": "4 Zn at 2.54 Å and 4 Gd at 3.35 Å", "As2": "4 Zn at 2.55 Å and 4 Nd at 3.32 Å", "O": "2 Gd at 2.28 Å and 2 Nd at 2.34 Å"}, "shortest_distances_of_other_pairs_Å": {"Nd–Gd": 3.65, "Nd–Zn": 3.88, "Gd–Zn": 3.9}, "lowest_mixture_of_other_formulas": [{"formula": "GdZnAsO", "space_group": "P4/nmm", "share_of_atoms": 0.5, "formation_energy_eV_per_atom": -2.002, "structure_is_from": "the Materials Project"}, {"formula": "NdZnAsO", "space_group": "P4/nmm", "share_of_atoms": 0.5, "formation_energy_eV_per_atom": -1.996, "structure_is_from": "the Materials Project"}], "energy_above_that_mixture_meV_per_atom": 1}, "notes_on_the_results": {"notes": ["Through its 4 As and 4 O, Nd shares faces with 4 Nd, edges with 4 Gd and 4 Zn, and corners with 4 Nd and 8 Zn. Through its 4 As and 4 O, Gd shares faces with 4 Gd, edges with 4 Nd and 4 Zn, and corners with 4 Gd and 8 Zn. Through its 4 As, Zn shares edges with 2 Nd, 2 Gd and 4 Zn, and corners with 4 Nd, 4 Gd and 4 Zn (Zn–As–Zn 103 to 104°).", "The formation energy is relative to double hcp Nd, ferromagnetic hcp Gd, hcp Zn, black As (not its usual form) and O₂ molecules."]}, "run_times": {"relaxation_and_ground_state": ["The learned potential PET-OMat, first guess at the structure, which DFT may not use (8 atoms): 8 s on 4 vCPUs (AMD EPYC).", "Our DFT code, r²SCAN single point, 10 runs (spin-polarised): from 14 s (8 atoms, 64 k-points, light settings) to 80 s (16 atoms, 150 k-points) on 4 vCPUs (Intel Xeon), summing to 5.1 min.", "Our DFT code, r²SCAN relaxation (8 atoms, 64 k-points, spin-polarised, 6 steps): 45 s on 4 vCPUs (Intel Xeon).", "Our DFT code, r²SCAN single point with band energies, 2 runs (16 atoms, 150 k-points, spin-polarised): 22 s (bands at 3 k-points) and 34 s (bands at 43 k-points) on 16 vCPUs (Intel Xeon).", "Together these used 39 vCPU-minutes."]}}